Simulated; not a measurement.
{"formula": "MgRh2Ga3", "space_group": "Cmmm", "property": "plasma frequency and Fermi velocity", "method": {"name": "r²SCAN", "program": "The DFT code and BoltzTraP2 26.3.1", "known_error": "In our tests on 28 metals, its plasma frequencies missed the measured ones by 13% in the median and were mostly too high, most of all in the magnets Fe and FeSn, at 1.7 and 2.6 times the measured."}, "notes": ["BoltzTraP2 interpolated the bands from 828 irreducible k-points. The sums over the Fermi surface are at 300 K, without spin–orbit coupling. The plasma frequency is Drude's, unscreened. All electrons are taken to have one mean free path λ, which isn't calculated. Correlations that make electrons heavier are left out."], "values": {"plasma_frequency_eV": 5.85, "rms_fermi_velocity_1e5_m_per_s": 8.88, "resistivity_times_mean_free_path_1e-16_ohm_m2": 13.6, "lowest_plasma_frequency_eV": 5.33, "highest_plasma_frequency_eV": 6.68, "resistivity_times_mean_free_path_along_best_axis_1e-16_ohm_m2": 11.8, "resistivity_times_mean_free_path_along_worst_axis_1e-16_ohm_m2": 15.0}, "structure": {"cell": {"a": 8.376, "b": 8.861, "c": 2.826}, "sites": [["Mg", "2a", 0, 0, 0], ["Rh", "4j", 0, 0.2648, 0.5], ["Ga", "2b", 0.5, 0, 0], ["Ga", "4e", 0.25, 0.25, 0]], "relaxed_in": "r²SCAN", "starting_structure": "a calculated one from the Alexandria database"}, "ground_state": {"method": "r²SCAN", "program": "dft", "energy_above_hull_meV_per_atom": 74, "magnetic_order": "none"}, "notes_on_the_results": {"notes": ["The plasma frequency is 6.68 eV along a, 5.44 along b and 5.33 along c, with a root mean square of 5.85. On their own k-mesh, these sums have 0.29 states per eV and atom at the Fermi level.", "The resistivity times λ is 11.8 × 10⁻¹⁶ Ω m² along a, 14.5 along b and 15.0 along c, with a harmonic mean of 13.6.", "The remaining notes are on the crystal's structure and ground state.", "The crystal's relaxation began in space group Cmcm with 12 atoms in the primitive cell, and ended within 0.03 Å of the higher symmetry of space group Cmmm."]}, "run_times": {"this_property": ["r²SCAN single point with band energies (6 atoms, 448 k-points, bands at 126 k-points): 18 s on 4 vCPUs (Intel Xeon).", "r²SCAN single point with band energies, 4 runs (6 atoms, 448 k-points): from 6 s (bands at 325 k-points) to 11 s (bands at 828 k-points) on 16 vCPUs, summing to 29 s.", "BoltzTraP2, band interpolation and Boltzmann transport, 3 runs (6 atoms, 5 bands): from 11 s (126 irreducible k-points) to 14 s (828 irreducible k-points) on 4 vCPUs (Intel Xeon), summing to 36 s.", "Together these used 11 vCPU-minutes."]}}